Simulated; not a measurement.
{"formula": "NbW4Mo", "space_group": "C2/m", "property": "orbital make-up of the electronic states", "method": {"name": "r²SCAN, with Löwdin's projections of the states", "program": "our DFT code", "known_error": "In our tests on 61 crystals, our DFT code and VASP agreed within 0.05 eV on a centre and 1 point on a share nine times in ten, but another choice of orbitals often changes a share by 10 to 60% of itself, and typically moves a centre by 0.1 eV, or by 0.3 for an early metal's d and 0.7 for a metal's p."}, "notes": ["Our DFT code projects the states on free atoms' orbitals, made orthogonal by Löwdin's method, and our own script averages over energy, so counts and shares are approximate.", "A shell's centre is the mean energy of the middle 80% of its filled states, over all its element's atoms, and its marks are the means around their 10% and 90% points. Its count includes its share of the bonds, so a formally empty shell has one too.", "Energies are from the Fermi level, and states are counted down to −17 eV. A shell may have gaps between its marks, so its centre is a mean and needn't be a level. Weight in a distant band can pull a mark far out, and the centre too.", "Densities of states are of both spins, and are converged to about 5%, except beside narrow peaks and in dips. Those at the Fermi level are averaged over about 0.1 eV, so beside a steep edge they take in its tail.", "The rest of the states lies in shells that aren't named, such as most elements' outer s, or in no orbital, as between the atoms. Most metals' empty p shells aren't projected on, so their neighbours' counts and shares take in part of that weight.", "These states are calculated without spin–orbit coupling, which would split W 5d."], "structure": {"cell": {"a": 9.554, "b": 4.506, "c": 5.506, "beta": 125.17}, "sites": [["Nb", "2a", 0, 0, 0], ["W", "4i", 0.3313, 0, 0.6647], ["W", "4i", 0.3353, 0, 0.1684], ["Mo", "2c", 0, 0, 0.5]], "relaxed_in": "r²SCAN", "starting_structure": "a calculated one from the Alexandria database"}, "values": {"filled_shells": {"Nb 4d": {"electrons_per_atom": 4.3, "centre_eV": -2.7, "lower_mark_eV": -5.1, "upper_mark_eV": -0.9}, "W 5d": {"electrons_per_atom": 4.9, "centre_eV": -2.84, "lower_mark_eV": -4.9, "upper_mark_eV": -1.1}, "Mo 4d": {"electrons_per_atom": 5.2, "centre_eV": -2.8, "lower_mark_eV": -5.0, "upper_mark_eV": -1.1}}, "states_at_the_fermi_level_per_eV_per_atom": 0.37, "mean_states_per_eV_per_atom_in_ranges_from_the_fermi_level": {"−1.5 to 0 eV": 0.71, "−0.3 to 0 eV": 0.36, "0 to 0.3 eV": 0.39, "0 to 1.5 eV": 0.59}, "shares_at_the_fermi_level_percent": {"W 5d": 53, "Mo 4d": 14, "Nb 4d": 14, "the rest": 19}, "states_at_the_fermi_level_per_eV_per_atom_of_its_element": {"Nb 4d": 0.31, "W 5d": 0.29, "Mo 4d": 0.32}}, "ground_state": {"method": "r²SCAN", "program": "our DFT code", "energy_above_hull_meV_per_atom": 7, "magnetic_order": "none"}, "notes_on_the_results": {"notes": ["Within 1.5 eV of the Fermi level the density of states, per eV and atom and averaged over about 0.1 eV, is highest (1.54) at the lower end of that range. Within 1.5 eV of the Fermi level it is lowest (0.35) at −0.20 eV."]}, "run_times": {"this_property": ["Our DFT code, r²SCAN single point with density of states (6 atoms, 10×10×10 k-mesh, 19×19×19 k-mesh for the density of states): 46 s on 16 vCPUs (AMD EPYC)."]}}